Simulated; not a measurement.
{"defect": "Si in place of Hf", "place": "5.5 Å into the amorphous HfO₂ from interface 1, amorphous InGa₃Zn₂O₈ under amorphous HfO₂", "stack": "amorphous HfO₂ on amorphous InGa₃Zn₂O₈", "series": ["Si on the Hf site of amorphous HfO₂ in a stack of amorphous HfO₂ on amorphous InGa₃Zn₂O₈, by its depth at interface 1, amorphous InGa₃Zn₂O₈ under amorphous HfO₂"], "model": "The clean cell has 260 atoms and is 11.0 × 11.0 Å in the plane. It repeats 14 Å of amorphous InGa₃Zn₂O₈ and 12 Å of amorphous HfO₂, with no vacuum. The periodic stack has 14 Å of amorphous InGa₃Zn₂O₈ and 12 Å of amorphous HfO₂, with two abrupt interfaces and no hydrogen. Both glasses were melted and quenched together, with walls to keep their cations from mixing, on the learned potential NEP89, and then annealed on the learned potential PET-MAD, while a restraint kept the layers from polarising along the normal. This one was chosen from 8 that r²SCAN relaxed, by their energies, gaps, built-in fields and odd coordinations. It was quenched as InGaZnO₄, and Ga then replaced half of the In, evenly in depth and on the sites with fewer neighbours. r²SCAN aged it by keeping whichever of 601 local disturbances lowered it, and relaxed its atoms and its period at a fixed area. The glass rearranged on that replacement, with atoms moving by up to 2.3 Å, so a site may have other neighbours than in the InGaZnO₄ stack. It is one model of many possible local structures.", "method": "Plane-wave PAW DFT in our DFT code, with waves that fade out about a cutoff of 510 eV and end at 561, the one k-point (¼, ¼, ¼) and 0.01 eV of Gaussian smearing. The meta-GGA r²SCAN and the screened hybrid HSE06 each relaxed all the atoms, at a fixed lattice. The learned potential PET-MAD, which knows no charge, relaxed 48 starts near this site and proposed 22 forms. Rough neutral single points, and then the relaxed states' orbitals, suggested which charges could be stable with the Fermi level between about 0.3 and 4.5 eV on HSE06's scale below. No charge past ±4 was tried, nor past ±2 in a cell that differs from the clean one only by an O atom or an added H. r²SCAN relaxed the likeliest forms, and some that were built by rule, with the charge +2, +1, 0 or −1. In each charge that it held, it also relaxed any new form among the lowest two that another learned potential found from those forms and 32 or more distortions. That search had two rounds, whose starts and forms are counted together, repeats included. The second had more and other distortions, and handed up to twice as many forms to r²SCAN. HSE06 relaxed the lowest of them and further starts, with the charge +2, +1, 0 or −1. Each charge's lowest state was then solved again, in every functional, with a free spin and a search for lower electronic states. A charge counts only if it stays at the defect. Its periodic images are removed by this study's own solution of Komsa and Pasquarello's model, with a Gaussian charge and a fitted dipole between layers of calculated permittivity, lined up at the far atoms. As a check, HSE06 relaxed each state again in a cell of twice the area, without that search. A layer's band edges are calculated apart, in the same functional on a k-mesh, and lined up by the potential at its inner atoms. They are the bulk material's, and lack a thin layer's confinement, though a monolayer's are those of the lone sheet. A crystal's have r²SCAN's shift from spin–orbit coupling, which nothing else has, and a glass's lie in the tails of its bands. No energy has vibrations or temperature.", "known_errors": "Against 10 measured levels of dangling bonds at Si and SiC under SiO₂, HSE06 was 0.58 eV off on average (28% of the gap). That failed our check, as it did no better between like cases than predicting no change. On Si its +1/0 levels were on average 0.31 eV too low (28%), and its 0/−1 levels 0.13 eV too high (12%). On SiC those of a C adatom over a second-layer C, which may not be the measured centre, were 2.01 eV too high (62%). Against 46 measured levels of main-group defects in bulk crystals, placed in the middle of such stacks' channels, HSE06 gave a value for 43, and was 0.13 eV off on average (7% of the gap). That missed our marks, but beat predicting no change between like cases. Against 24 measured levels of transition metals placed likewise, HSE06 was 0.18 eV off on average (13% of the gap). That passed our check. Against 9 measured levels in insulators, which are less surely assigned, HSE06 gave a value for 7, and was 0.54 eV off on average (8% of the insulator's calculated gap), mostly too low. That missed our marks, but beat predicting no change between like cases. Against 36 measured valence offsets at insulators, HSE06 was 0.73 eV off on average (36% of their size), mostly too low. That missed our marks, but beat predicting no change between like cases. HSE06's isotropic hyperfine couplings were a median of 22% from 9 measured ones. That missed our marks, but beat predicting no change between like cases. A 4×4 k-mesh moved r²SCAN's formation energies of seven defects by up to 0.03 eV (about 1%) in a stack on Si that is 12 Å wide, and a Si vacancy's by 0.18 eV (about 5%) in one of 11 Å. The search for forms had one round unless the method says two, and it can miss a lower one, above all in a glass. After one round, a harder search put some charge over 0.1 eV lower in r²SCAN in 18 of 70 random defects, by 0.55 eV on average (19% of those formation energies) and up to 1.3. After two, a third round did so in 8 of 50 others, by 0.47 eV on average (23% of those formation energies) and up to 1.0. A state with fewer than two unpaired electrons had our DFT code's light search for lower electronic states, and its standard one lowered none of 180 such states. In 139 defects, VASP's r²SCAN levels on the same structures differed by 0.02 eV on average (0.8% of the first layer's HSE06 gap).", "notes": ["In HSE06's charge +2 the stack's own anions have bonded to each other (O246–O254), which takes two holes. A level that makes such a bond may be the stack's own, and the search reaches it beside only some defects.", "In HSE06's charge +1 the atoms that have moved or rebonded reach nearly or right across the cell, so that form may need its own periodic images. ", "The defect may have further levels in its own layer's wider gap, since a charge whose orbital lies in the bands of amorphous InGa₃Zn₂O₈ can't be kept on it here.", "A level within about 1 eV of an edge of amorphous HfO₂ may be that of a carrier which the glass traps by itself, beside the defect.", "In HSE06 the valence band of amorphous HfO₂ reaches into the gap of amorphous InGa₃Zn₂O₈, to 0.52 eV, so a level or a Fermi level under that lies in that band.", "In the cell of twice the area, the stack rearranged far from the defect in charge +2 and 0, so that gives no check."], "conventions": "Edges, levels and orbitals count from each functional's own valence edge of amorphous InGa₃Zn₂O₈, where that layer comes nearest to the defect. A formation energy has the Fermi level there, and exchanges atoms with Si and hcp Hf. A solid element has its r²SCAN structure, a dense k-mesh, and no spin unless it's Cr, Mn, Fe, Co or Ni. A hybrid's energy for a metal is a doubtful zero, as the program often warned there of an unstable state, and its search lowered Co and Ni by 0.1 to 0.3 eV an atom. Atoms keep their numbers in the clean stack. The near atoms' places count from the defect's centre, with z across the layers. Each is at its periodic image nearest that, so a bond may cross the cell's edge. An IAO charge is an atom's charge in our DFT code's intrinsic atomic orbitals. A distortion includes any shift of whole layers against each other, which so small a cell can exaggerate.", "the_site_in_the_clean_stack_in_HSE06": {"atoms": [{"atom": "Hf180", "bonds_angstrom": ["O 2.092", "O 2.095", "O 2.105", "O 2.156", "O 2.183", "O 2.296", "O 2.305"], "iao_charge": 1.6}]}, "band_edges_eV": {"HSE06": {"amorphous InGa₃Zn₂O₈": {"valence": 0.0, "conduction": 2.86}, "amorphous HfO₂": {"valence": 0.52, "conduction": 6.08}}, "HISS": {"amorphous InGa₃Zn₂O₈": {"valence": 0.0, "conduction": 3.81}, "amorphous HfO₂": {"valence": 0.57, "conduction": 6.93}}, "TASK": {"amorphous InGa₃Zn₂O₈": {"valence": 0.0, "conduction": 2.71}, "amorphous HfO₂": {"valence": 0.38, "conduction": 5.69}}, "r²SCAN": {"amorphous InGa₃Zn₂O₈": {"valence": 0.0, "conduction": 1.71}, "amorphous HfO₂": {"valence": 0.4, "conduction": 4.85}}}, "lowest held charges as the Fermi level rises through the gap of amorphous InGa₃Zn₂O₈": {"HSE06": ["+2", "+1", "0"], "HISS": ["+2", "+1", "0"], "TASK": ["+2", "+1", "0"], "r²SCAN": ["+1", "0"]}, "charge_transition_levels": [{"charges": "+2/+1", "eV": {"HSE06": 1.36, "HISS": 1.82, "TASK": 0.32}, "against amorphous InGa₃Zn₂O₈": {"in the gap": ["HSE06", "HISS", "TASK"]}, "in_HSE06": {"both_charges_can_be_the_lowest": true, "mass_weighted_distortion_angstrom_root_u": 6.6, "note": "The two charges differ in their bonds, so the distortion and any relaxation energy include that rebonding, which may have a barrier.", "from the edges of amorphous InGa₃Zn₂O₈, eV": {"over_valence": 1.36, "under_conduction": 1.5}, "from the edges of amorphous HfO₂, eV": {"over_valence": 0.83, "under_conduction": 4.72}}}, {"charges": "+1/0", "eV": {"HSE06": 1.39, "HISS": 1.92, "TASK": 0.52, "r²SCAN": 0.61}, "against amorphous InGa₃Zn₂O₈": {"in the gap": ["HSE06", "HISS", "TASK", "r²SCAN"]}, "in_HSE06": {"both_charges_can_be_the_lowest": true, "mass_weighted_distortion_angstrom_root_u": 4.4, "from the edges of amorphous InGa₃Zn₂O₈, eV": {"over_valence": 1.39, "under_conduction": 1.47}, "from the edges of amorphous HfO₂, eV": {"over_valence": 0.87, "under_conduction": 4.69}, "at the fixed atoms of charge +1": {"vertical_level_eV": 2.78, "relaxation_energy_eV": 1.4}}}], "U = E(q+1) + E(q−1) − 2E(q), in eV, by q": {"+1": {"HSE06": 0.03, "HISS": 0.11, "TASK": 0.2}}, "charge_states": [{"charge": "+2", "formation_energy_eV": {"HSE06": 1.15, "HISS": 0.28}, "in_HSE06": {"net_spin_moment_mu_B": 0, "atoms": [{"atom": "Si261", "bonds_angstrom": {"O139": 1.62, "O239": 1.621, "O199": 1.669, "O87": 1.687}, "bond_angles_degrees": [92.2, 102.8, 103.8, 117.2, 118.7, 121.1], "iao_charge": 1.73}, {"atom": "O89", "bonds_angstrom": {"Hf172": 2.128, "Hf147": 2.131, "Hf174": 2.198}, "bond_angles_degrees": [97.3, 127.9, 134.8], "iao_charge": -0.81, "iao_charge_in_the_clean_stack": -0.81}, {"atom": "Hf173", "bonds_angstrom": {"O136": 2.044, "O229": 2.066, "O64": 2.164, "O201": 2.195, "O210": 2.266, "O243": 2.268, "O139": 2.349}, "iao_charge": 1.59, "iao_charge_in_the_clean_stack": 1.55}, {"atom": "O109", "bonds_angstrom": {"Hf171": 1.937, "Zn60": 1.951, "Hf170": 2.093}, "bond_angles_degrees": [95.0, 127.3, 135.5], "iao_charge": -0.89, "iao_charge_in_the_clean_stack": -0.94}, {"atom": "Hf147", "bonds_angstrom": {"O91": 1.942, "O63": 1.961, "O242": 2.015, "O89": 2.131, "O259": 2.161}, "iao_charge": 1.55, "iao_charge_in_the_clean_stack": 1.51}, {"atom": "Hf154", "bonds_angstrom": {"O241": 2.02, "O140": 2.03, "O120": 2.038, "O205": 2.138, "O71": 2.171, "O200": 2.266}, "iao_charge": 1.56, "iao_charge_in_the_clean_stack": 1.57}, {"atom": "O217", "bonds_angstrom": {"Hf175": 2.061, "Hf160": 2.207, "Hf159": 2.212}, "bond_angles_degrees": [112.1, 118.6, 129.0], "iao_charge": -0.81, "iao_charge_in_the_clean_stack": -0.81}, {"atom": "Hf164", "bonds_angstrom": {"O221": 1.945, "O248": 2.0, "O198": 2.071, "O88": 2.109, "O117": 2.224, "O73": 2.747}, "iao_charge": 1.58, "iao_charge_in_the_clean_stack": 1.61}], "new_bonds_angstrom": {"O64–Hf173": 2.16, "O87–Si261": 1.69, "O89–Hf174": 2.2, "O139–Si261": 1.62, "Hf166–O184": 2.62, "Hf173–O201": 2.19, "O199–Si261": 1.67, "O239–Si261": 1.62, "O246–O254": 1.48}, "broken_bonds_angstrom": {"O89–Hf173": 3.05, "O109–Hf147": 3.11, "Hf154–O217": 2.84, "Hf164–O201": 3.49, "Hf166–O221": 3.33}, "largest_move_of_a_host_atom_angstrom": {"within 5 Å": 1.42, "beyond": 0.73}, "included_correction_for_periodic_images_eV": 0.07, "near_atoms_angstrom": {"Si261": [0.01, -0.03, 0.05], "O139": [-0.76, 1.11, -0.8], "O239": [0.46, -1.11, -1.07], "O87": [1.47, 0.36, 0.8], "O199": [-0.63, -0.63, 1.47], "O64": [-2.17, -0.79, -1.89], "Hf142": [1.32, -0.75, 2.65], "O92": [0.35, 2.97, 0.73], "O246": [-2.33, 2.12, 1.07], "O255": [2.96, -0.03, -1.68], "Hf167": [-1.2, 3.16, -0.39], "Hf168": [2.36, -2.01, -1.45], "Hf177": [3.25, 1.09, 0.02], "Hf146": [-0.69, -1.77, -2.91], "O217": [-3.34, -0.8, 0.8], "Hf173": [-1.97, 1.16, -2.81], "O135": [1.3, -2.7, 2.19], "O229": [-0.44, 0.1, -3.71], "Hf175": [-2.48, -1.26, 2.62], "O120": [3.24, -2.01, 0.38], "O248": [1.39, -3.61, -0.44], "O198": [-1.4, -3.26, -1.62], "Hf159": [-3.2, -2.27, -0.84], "O201": [-1.21, 3.18, -2.41], "O243": [-3.3, 2.2, -1.31], "O73": [1.15, -2.72, -2.99], "Hf160": [-4.26, 1.09, 0.14], "O200": [3.4, -0.86, 2.75], "Hf170": [3.12, 1.4, -3.15], "Hf164": [0.06, -4.72, -1.45], "O241": [4.91, 0.33, 0.94], "O136": [-3.63, 0.46, -3.78], "O221": [-1.0, 5.22, -0.21], "O210": [-1.28, 2.17, -4.72], "Hf154": [5.0, -1.64, 1.35], "O88": [1.68, 4.94, -1.63], "O205": [-4.5, -1.94, 2.85], "O140": [-5.14, -2.78, -0.09], "O109": [4.51, 0.11, -4.02], "Hf174": [-1.6, 4.1, -4.18], "Hf171": [-5.12, -0.94, -3.12], "O71": [4.51, -3.61, 2.12], "O89": [-3.67, 3.51, -3.74], "Hf172": [-4.9, 3.55, -2.0], "O117": [-0.03, 5.38, -3.48], "O242": [4.87, 2.49, -3.34], "Zn60": [3.59, 0.01, -5.74], "O63": [-3.99, 1.68, -6.32], "Hf147": [-5.12, 2.69, -5.07], "O259": [4.25, 1.91, -6.25], "O91": [5.28, 4.38, -5.83]}}}, {"charge": "+1", "formation_energy_eV": {"HSE06": 2.5, "HISS": 2.09, "r²SCAN": 3.46}, "in_HSE06": {"net_spin_moment_mu_B": 1, "atoms": [{"atom": "Si261", "bonds_angstrom": {"O239": 1.624, "O139": 1.626, "O199": 1.664, "O87": 1.688}, "bond_angles_degrees": [92.6, 102.0, 103.8, 116.2, 119.3, 121.7], "iao_charge": 1.73}, {"atom": "O246", "bonds_angstrom": {"Hf167": 2.162, "Hf156": 2.18, "Hf160": 2.229}, "bond_angles_degrees": [107.8, 110.9, 111.0], "iao_charge": -0.44, "iao_charge_in_the_clean_stack": -0.8}, {"atom": "O89", "bonds_angstrom": {"Hf147": 2.108, "Hf172": 2.129, "Hf174": 2.222}, "bond_angles_degrees": [97.8, 128.4, 133.8], "iao_charge": -0.81, "iao_charge_in_the_clean_stack": -0.81}, {"atom": "Hf173", "bonds_angstrom": {"O136": 2.064, "O229": 2.077, "O64": 2.188, "O201": 2.2, "O210": 2.248, "O139": 2.265, "O243": 2.289}, "iao_charge": 1.59, "iao_charge_in_the_clean_stack": 1.55}, {"atom": "O109", "bonds_angstrom": {"Hf171": 1.941, "Zn60": 1.945, "Hf170": 2.099}, "bond_angles_degrees": [94.8, 126.8, 136.1], "iao_charge": -0.9, "iao_charge_in_the_clean_stack": -0.94}, {"atom": "Hf147", "bonds_angstrom": {"O91": 1.945, "O63": 1.962, "O242": 2.012, "O89": 2.108, "O259": 2.171}, "iao_charge": 1.54, "iao_charge_in_the_clean_stack": 1.51}, {"atom": "Hf164", "bonds_angstrom": {"O221": 1.921, "O248": 2.003, "O198": 2.078, "O88": 2.095, "O117": 2.228, "O73": 2.728}, "iao_charge": 1.57, "iao_charge_in_the_clean_stack": 1.61}, {"atom": "O201", "bonds_angstrom": {"Hf174": 2.021, "Hf167": 2.064, "Hf173": 2.2}, "bond_angles_degrees": [99.7, 100.5, 153.6], "iao_charge": -0.76, "iao_charge_in_the_clean_stack": -0.8}], "new_bonds_angstrom": {"O64–Hf173": 2.19, "O73–Hf164": 2.73, "O87–Si261": 1.69, "O89–Hf174": 2.22, "O139–Si261": 1.63, "Hf166–O184": 2.73, "Hf173–O201": 2.2, "O199–Si261": 1.66, "O239–Si261": 1.62}, "broken_bonds_angstrom": {"O89–Hf173": 3.06, "O109–Hf147": 3.12, "Hf164–O201": 3.46, "Hf166–O221": 3.29}, "largest_move_of_a_host_atom_angstrom": {"within 5 Å": 1.34, "beyond": 0.71}, "hirshfeld_spins": {"O246": 0.73, "O254": 0.12}, "hyperfine_couplings_MHz": [{"atom": "O246", "isotope": "O-17", "isotropic": -49.4, "principal_values": [-295.6, 73.3, 74.2]}, {"atom": "O254", "isotope": "O-17", "isotropic": -33.7, "principal_values": [-79.5, -11.1, -10.6]}, {"atom": "Hf176", "isotope": "Hf-177", "isotropic": 21.9, "principal_values": [18.5, 18.6, 28.7]}, {"atom": "O139", "isotope": "O-17", "isotropic": -6.8, "principal_values": [-19.9, -0.3, -0.2]}], "localised_orbitals": [{"eV": 2.48, "spin": "down", "filling": 0.0, "share_on_the_near_atoms": 0.75, "largest_shares": {"O246": 0.67, "O254": 0.12}}], "included_correction_for_periodic_images_eV": 0.01, "near_atoms_angstrom": {"Si261": [0.01, 0.0, 0.02], "O139": [-0.75, 1.15, -0.85], "O239": [0.47, -1.09, -1.09], "O199": [-0.64, -0.61, 1.42], "O87": [1.48, 0.37, 0.77], "O64": [-2.18, -0.8, -1.86], "Hf142": [1.3, -0.74, 2.61], "O92": [0.27, 2.94, 0.75], "O246": [-2.31, 1.73, 1.03], "O255": [2.98, -0.04, -1.68], "Hf168": [2.37, -2.01, -1.44], "Hf177": [3.28, 1.08, 0.0], "Hf146": [-0.7, -1.77, -2.89], "Hf167": [-1.36, 3.19, -0.27], "Hf173": [-1.95, 1.18, -2.77], "O217": [-3.4, -0.91, 0.81], "O135": [1.29, -2.69, 2.18], "O229": [-0.45, 0.09, -3.71], "O248": [1.4, -3.6, -0.43], "O198": [-1.4, -3.27, -1.62], "O201": [-1.3, 3.24, -2.33], "O73": [1.14, -2.73, -2.98], "O243": [-3.34, 2.21, -1.27], "Hf160": [-4.24, 1.04, 0.16], "Hf170": [3.12, 1.39, -3.14], "Hf156": [-2.62, 2.67, 2.97], "Hf164": [0.08, -4.72, -1.45], "O136": [-3.62, 0.46, -3.74], "O210": [-1.26, 2.19, -4.66], "O221": [-0.94, 5.25, -0.2], "O88": [1.69, 4.95, -1.6], "Hf174": [-1.59, 4.11, -4.13], "O109": [4.52, 0.09, -4.03], "Hf171": [-5.12, -0.95, -3.11], "O89": [-3.7, 3.51, -3.72], "Hf172": [-4.93, 3.53, -1.99], "O117": [0.01, 5.36, -3.47], "O242": [4.85, 2.49, -3.36], "Zn60": [3.6, 0.0, -5.74], "O63": [-3.97, 1.68, -6.3], "Hf147": [-5.1, 2.7, -5.07], "O259": [4.26, 1.9, -6.25], "O91": [5.3, 4.38, -5.84]}}, "higher_forms_without_the_electronic_search": {"r²SCAN": [{"eV_higher": 0.32, "net_spin_moment_mu_B": 1, "new_bonds_angstrom": {"O64–Si261": 1.7, "O89–Hf174": 2.44, "O139–Si261": 1.64, "Hf173–O201": 2.27, "O199–Si261": 1.62, "O239–Si261": 1.63}, "broken_bonds_angstrom": {"O109–Hf147": 3.01, "Hf142–O199": 3.24, "Hf164–O201": 3.2}}]}}, {"charge": "0", "formation_energy_eV": {"HSE06": 3.89, "HISS": 4.02, "r²SCAN": 4.07}, "in_HSE06": {"net_spin_moment_mu_B": 0, "atoms": [{"atom": "Si261", "bonds_angstrom": {"O139": 1.628, "O239": 1.631, "O199": 1.665, "O87": 1.694}, "bond_angles_degrees": [92.5, 101.0, 102.9, 114.3, 118.8, 125.3], "iao_charge": 1.73}, {"atom": "O89", "bonds_angstrom": {"Hf147": 2.084, "Hf172": 2.145, "Hf174": 2.227}, "bond_angles_degrees": [97.7, 129.6, 132.7], "iao_charge": -0.81, "iao_charge_in_the_clean_stack": -0.81}, {"atom": "Hf173", "bonds_angstrom": {"O136": 2.075, "O229": 2.095, "O64": 2.202, "O139": 2.204, "O201": 2.225, "O210": 2.235, "O243": 2.263}, "iao_charge": 1.59, "iao_charge_in_the_clean_stack": 1.55}, {"atom": "O109", "bonds_angstrom": {"Zn60": 1.938, "Hf171": 1.947, "Hf170": 2.1}, "bond_angles_degrees": [94.9, 126.0, 136.8], "iao_charge": -0.91, "iao_charge_in_the_clean_stack": -0.94}, {"atom": "Hf147", "bonds_angstrom": {"O91": 1.95, "O63": 1.965, "O242": 2.01, "O89": 2.084, "O259": 2.185}, "iao_charge": 1.54, "iao_charge_in_the_clean_stack": 1.51}, {"atom": "Hf164", "bonds_angstrom": {"O221": 1.912, "O248": 2.006, "O198": 2.079, "O88": 2.091, "O117": 2.239}, "iao_charge": 1.56, "iao_charge_in_the_clean_stack": 1.61}, {"atom": "O201", "bonds_angstrom": {"Hf174": 2.006, "Hf167": 2.087, "Hf173": 2.225}, "bond_angles_degrees": [97.2, 100.0, 156.8], "iao_charge": -0.76, "iao_charge_in_the_clean_stack": -0.8}, {"atom": "Hf166", "bonds_angstrom": {"O92": 1.901, "O126": 2.035, "O219": 2.045, "O202": 2.048, "O247": 2.185, "O194": 2.708}, "iao_charge": 1.52, "iao_charge_in_the_clean_stack": 1.56}], "new_bonds_angstrom": {"O64–Hf173": 2.2, "O87–Si261": 1.69, "O89–Hf174": 2.23, "O139–Si261": 1.63, "Hf173–O201": 2.23, "O199–Si261": 1.67, "O239–Si261": 1.63}, "broken_bonds_angstrom": {"O89–Hf173": 3.08, "O109–Hf147": 3.13, "Hf164–O201": 3.4, "Hf166–O221": 3.19}, "largest_move_of_a_host_atom_angstrom": {"within 5 Å": 1.3, "beyond": 0.7}, "included_correction_for_periodic_images_eV": 0.0, "near_atoms_angstrom": {"Si261": [0.0, 0.0, 0.0], "O139": [-0.72, 1.14, -0.92], "O239": [0.47, -1.11, -1.1], "O199": [-0.63, -0.65, 1.4], "O87": [1.47, 0.36, 0.75], "O64": [-2.16, -0.82, -1.85], "Hf142": [1.29, -0.74, 2.59], "O92": [0.2, 2.9, 0.77], "O246": [-2.36, 1.64, 1.01], "O255": [2.99, -0.05, -1.68], "Hf168": [2.37, -2.02, -1.44], "Hf167": [-1.47, 3.11, -0.21], "Hf177": [3.3, 1.06, 0.0], "Hf146": [-0.69, -1.79, -2.88], "Hf173": [-1.93, 1.17, -2.76], "O135": [1.29, -2.69, 2.17], "O217": [-3.46, -0.99, 0.82], "O229": [-0.45, 0.06, -3.74], "O248": [1.41, -3.62, -0.44], "O198": [-1.38, -3.31, -1.64], "O194": [3.01, 2.64, 1.26], "O201": [-1.34, 3.27, -2.28], "O243": [-3.36, 2.17, -1.32], "O247": [-0.61, 2.87, 3.42], "Hf166": [0.85, 3.95, 2.21], "Hf170": [3.13, 1.37, -3.14], "Hf164": [0.07, -4.77, -1.39], "O136": [-3.6, 0.43, -3.74], "O210": [-1.23, 2.19, -4.62], "O221": [-0.93, 5.23, -0.11], "O88": [1.69, 4.91, -1.57], "O219": [1.94, 3.34, 3.83], "O202": [2.05, 5.1, 1.02], "O126": [-0.25, -5.38, 2.62], "Hf174": [-1.58, 4.11, -4.09], "Hf171": [-5.11, -0.95, -3.08], "O109": [4.54, 0.08, -4.02], "O89": [-3.69, 3.5, -3.74], "O117": [0.04, 5.34, -3.45], "Hf172": [-4.93, 3.5, -1.99], "O242": [4.86, 2.47, -3.36], "Zn60": [3.63, -0.01, -5.73], "O63": [-3.95, 1.66, -6.3], "Hf147": [-5.08, 2.69, -5.06], "O259": [4.28, 1.88, -6.26], "O91": [5.31, 4.37, -5.84]}}, "higher_forms_without_the_electronic_search": {"r²SCAN": [{"eV_higher": 0.35, "net_spin_moment_mu_B": 0, "new_bonds_angstrom": {"O64–Si261": 1.71, "O89–Hf174": 2.34, "O139–Si261": 1.65, "Hf173–O201": 2.26, "O199–Si261": 1.62, "O239–Si261": 1.64}, "broken_bonds_angstrom": {"O109–Hf147": 3.02, "Hf142–O199": 3.17, "Hf164–O201": 3.22}}, {"eV_higher": 0.62, "net_spin_moment_mu_B": 0, "new_bonds_angstrom": {"O64–Si261": 1.72, "O67–Hf155": 2.58, "O139–Si261": 1.76, "Hf173–O201": 2.34, "Hf175–O189": 2.68, "O199–Si261": 1.75, "O239–Si261": 1.79, "O246–Si261": 1.83}, "broken_bonds_angstrom": {"O67–Hf145": 3.5, "O125–Hf155": 3.07, "Hf164–O201": 3.13}}, {"eV_higher": 0.77, "net_spin_moment_mu_B": 0, "new_bonds_angstrom": {"O64–Si261": 1.7, "Hf158–O232": 2.69, "Hf158–O241": 2.47, "Hf159–O199": 2.35, "O199–Si261": 1.67, "O239–Si261": 1.66, "O246–Si261": 1.66}, "broken_bonds_angstrom": {"O67–Hf145": 3.08, "O109–Hf147": 3.01, "Hf142–O199": 3.85, "Hf156–O246": 2.95, "Hf159–O214": 3.21, "Hf177–O232": 3.07}}, {"eV_higher": 0.92, "net_spin_moment_mu_B": 0, "new_bonds_angstrom": {"O64–Hf173": 2.63, "O64–Si261": 1.69, "O139–Si261": 1.65, "O239–Si261": 1.65, "O246–Si261": 1.65}, "broken_bonds_angstrom": {"Hf156–O246": 3.08}}]}}], "to_add_to_HSE06's_formation_energies_eV": {"with Hf from amorphous HfO₂ that is in equilibrium with the element O": -10.39}, "charges_tried_and_not_held": {"HSE06": {"−1": "an electron lay in the stack's own empty states, wholly or in part"}, "r²SCAN": {"+2": "a hole lay in the stack's own filled states, wholly or in part", "−1": "an electron lay in the stack's own empty states, wholly or in part"}}, "agreement_of_the_functionals": {"formation_energies_of_one_sign": "3 of 3"}, "run_times": ["r²SCAN relaxation in our DFT code (260 atoms): 227 s on 16 vCPUs (AMD EPYC).", "search of the defect's forms with the learned potential PET-MAD, 2 runs (260 atoms): 373 to 454 s each on 16 vCPUs (AMD EPYC).", "r²SCAN single point with a search for lower states in our DFT code (260 atoms): 201 s on 32 vCPUs (AMD EPYC).", "r²SCAN rough single points on the proposed forms in our DFT code, 4 runs (260 atoms): 188 to 339 s each on 16 vCPUs (AMD EPYC 9755, Intel Xeon 6975P-C).", "r²SCAN relaxation in our DFT code, 16 runs (260 atoms): 16 to 47 s each on one H100.", "relaxations with a learned potential, and not DFT, 4 runs (260 atoms): 10 to 19 s each on one shared H100.", "r²SCAN single point with a search for lower states in our DFT code, 2 runs (260 atoms): 21 to 24 s each on one H100.", "HSE06 relaxation in our DFT code (260 atoms): 405 s on 32 vCPUs (AMD EPYC).", "HSE06 single point with a search for lower states in our DFT code (260 atoms): 1,134 s on 32 vCPUs (AMD EPYC).", "HSE06 relaxation in our DFT code, 7 runs (260 to 520 atoms): 27 to 190 s each on one H100.", "HSE06 single point with a search for lower states in our DFT code, 5 runs (260 atoms): 62 to 349 s each on one H100.", "HISS single point with a search for lower states in our DFT code, 3 runs (260 atoms): 82 to 116 s each on one H100.", "HISS single point with a search for lower states in our DFT code (260 atoms): 1,857 s on 32 vCPUs (Intel Xeon).", "TASK single point with a search for lower states in our DFT code, 3 runs (260 atoms): 20 to 25 s each on one H100.", "TASK single point with a search for lower states in our DFT code (260 atoms): 219 s on 32 vCPUs (AMD EPYC).", "HSE06 relaxation in our DFT code (520 atoms): 54 s on one H200."]}